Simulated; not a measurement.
{"series": "A molecule breaks one of a surface atom's bonds (the proton's relay: none; the surface: α-cristobalite SiO₂(101) with 4.9 single silanols per nm²; the site: 1; the bond: to *O (a back bond); the atom's end groups: Cl₃; the atom's bonds to the solid: 1; the earlier steps: 2 × HCl)", "what_changes": "the etchant", "about": "These values are gathered from the members' own records, and the series may have further members that aren't given here. A pair of members is compared in the methods that have both. The methods disagree on it if two put it in opposite orders, each by more than any stated margin, and it's otherwise too close to tell if one is within that margin. Signs are counted likewise. A percentage is null where the mean size is within the margin. Agreement between methods doesn't show that they're right.", "quantities": [{"quantity": "the barrier from the lowest earlier minimum on the surface to the saddle, in eV", "methods_and_checks": ["Plane-wave PAW DFT on slabs in VASP 6.6.1, with no zero-point terms. A learned potential proposed the structures, r²SCAN+rVV10 converged them, and any other method is a single point on those. Where 17 saddles from the same search were set against experiments, mostly for small molecules on silicon and metals, r²SCAN+rVV10's energy from the gas was off by 0.38 eV on average (70% of their mean size), and too low in 16. Against seven measured activation energies of eliminations from silanes, halodisilanes and germanes in the gas, r²SCAN+rVV10 with zero-point terms was off by 0.18 eV on average (8%), and missed our mark on the changes between like reactions (0.28 eV off, or about 100% of their mean size). On those molecules ωB97M-V (7%) and CCSD(T) (5%) met our marks. The highest step of one atom's removal didn't predict the measured activation energies of eight whole etches of Si and SiO₂, and missed our mark. Three of those, all by halogens or their atoms, had a stage for which no path to a stable product was found, and the other five were off by 0.8 eV on average (about 80%). These checks, and any counts of repeated searches, are from calculations in our DFT code, another code. The quickest 26 of 28 steps that were searched afresh in both codes had the same sort of outcome, though in one a search found only a part of the path. Their r²SCAN+rVV10 barriers and other energies differed by a mean 0.018 eV (under 2%), and by at most 0.05 eV but for two reaction energies (0.13 and 0.28 eV), whose searches probably found different products. The other 2 weren't compared. RPBE has no dispersion term, so can put a state that dispersion binds, as it does a large adsorbed molecule, far too high. The methods' agreement is therefore also counted without it. A value “on a cluster” is a hybrid's on the slab, corrected to the named method on a cluster that is cut from it, and so isn't independent of that hybrid's."], "members": [{"member": "Cl₂", "note": "Its own record lists a doubt.", "r²SCAN+rVV10": 2.78, "CCSD(T) on a cluster": 3.4, "HSE06-D3(BJ)": 3.03, "rev-vdW-DF2": 2.48, "RPBE": 2.65, "ωB97M-V on a cluster": 3.39}, {"member": "HCl", "r²SCAN+rVV10": 1.86, "CCSD(T) on a cluster": 2.13, "HSE06-D3(BJ)": 1.91, "rev-vdW-DF2": 1.78, "RPBE": 2.05, "ωB97M-V on a cluster": 1.99}, {"member": "HF", "r²SCAN+rVV10": 1.61, "CCSD(T) on a cluster": 1.84, "HSE06-D3(BJ)": 1.71, "rev-vdW-DF2": 1.56, "RPBE": 1.64, "ωB97M-V on a cluster": 1.72}], "agreement": {"margin": 0.03, "all methods but CCSD(T) on a cluster and RPBE and ωB97M-V on a cluster": {"on_each_member's_sign": {"agree": 3, "disagree": 0}, "on_each_pair's_order": {"agree": 3, "disagree": 0}}, "all methods": {"on_each_member's_sign": {"agree": 3, "disagree": 0}, "on_each_pair's_order": {"agree": 3, "disagree": 0}}, "HSE06-D3(BJ) against r²SCAN+rVV10": {"on_each_member's_sign": {"agree": 3, "disagree": 0}, "on_each_pair's_order": {"agree": 3, "disagree": 0}, "mean_difference": 0.133, "mean_absolute_difference_as_percent_of_the_mean_size": 6.4, "mean_absolute_difference_in_changes_between_members_as_percent_of_their_mean_size": 17.1}, "rev-vdW-DF2 against r²SCAN+rVV10": {"on_each_member's_sign": {"agree": 3, "disagree": 0}, "on_each_pair's_order": {"agree": 3, "disagree": 0}, "mean_difference": -0.143, "mean_absolute_difference_as_percent_of_the_mean_size": 6.9, "mean_absolute_difference_in_changes_between_members_as_percent_of_their_mean_size": 21.4}, "CCSD(T) on a cluster against r²SCAN+rVV10": {"on_each_member's_sign": {"agree": 3, "disagree": 0}, "on_each_pair's_order": {"agree": 3, "disagree": 0}, "mean_difference": 0.373, "mean_absolute_difference_as_percent_of_the_mean_size": 17.9, "mean_absolute_difference_in_changes_between_members_as_percent_of_their_mean_size": 33.3}, "RPBE against r²SCAN+rVV10": {"on_each_member's_sign": {"agree": 3, "disagree": 0}, "on_each_pair's_order": {"agree": 3, "disagree": 0}, "mean_difference": 0.03, "mean_absolute_difference_as_percent_of_the_mean_size": 5.6, "mean_absolute_difference_in_changes_between_members_as_percent_of_their_mean_size": 27.4}, "ωB97M-V on a cluster against r²SCAN+rVV10": {"on_each_member's_sign": {"agree": 3, "disagree": 0}, "on_each_pair's_order": {"agree": 3, "disagree": 0}, "mean_difference": 0.283, "mean_absolute_difference_as_percent_of_the_mean_size": 13.6, "mean_absolute_difference_in_changes_between_members_as_percent_of_their_mean_size": 42.7}}}, {"quantity": "the largest rise on the whole way from the reactants to the products, any desorption included, in eV", "methods_and_checks": ["Plane-wave PAW DFT on slabs in VASP 6.6.1, with no zero-point terms. A learned potential proposed the structures, r²SCAN+rVV10 converged them, and any other method is a single point on those. Where 17 saddles from the same search were set against experiments, mostly for small molecules on silicon and metals, r²SCAN+rVV10's energy from the gas was off by 0.38 eV on average (70% of their mean size), and too low in 16. Against seven measured activation energies of eliminations from silanes, halodisilanes and germanes in the gas, r²SCAN+rVV10 with zero-point terms was off by 0.18 eV on average (8%), and missed our mark on the changes between like reactions (0.28 eV off, or about 100% of their mean size). On those molecules ωB97M-V (7%) and CCSD(T) (5%) met our marks. The highest step of one atom's removal didn't predict the measured activation energies of eight whole etches of Si and SiO₂, and missed our mark. Three of those, all by halogens or their atoms, had a stage for which no path to a stable product was found, and the other five were off by 0.8 eV on average (about 80%). These checks, and any counts of repeated searches, are from calculations in our DFT code, another code. The quickest 26 of 28 steps that were searched afresh in both codes had the same sort of outcome, though in one a search found only a part of the path. Their r²SCAN+rVV10 barriers and other energies differed by a mean 0.018 eV (under 2%), and by at most 0.05 eV but for two reaction energies (0.13 and 0.28 eV), whose searches probably found different products. The other 2 weren't compared. RPBE has no dispersion term, so can put a state that dispersion binds, as it does a large adsorbed molecule, far too high. The methods' agreement is therefore also counted without it. A value “on a cluster” is a hybrid's on the slab, corrected to the named method on a cluster that is cut from it, and so isn't independent of that hybrid's."], "members": [{"member": "Cl₂", "note": "Its own record lists a doubt.", "r²SCAN+rVV10": 2.78, "CCSD(T) on a cluster": 3.4, "HSE06-D3(BJ)": 3.03, "rev-vdW-DF2": 2.48, "RPBE": 2.81, "ωB97M-V on a cluster": 3.39}, {"member": "HCl", "r²SCAN+rVV10": 1.86, "CCSD(T) on a cluster": 2.13, "HSE06-D3(BJ)": 1.91, "rev-vdW-DF2": 1.78, "RPBE": 2.05, "ωB97M-V on a cluster": 1.99}, {"member": "HF", "r²SCAN+rVV10": 1.61, "CCSD(T) on a cluster": 1.84, "HSE06-D3(BJ)": 1.71, "rev-vdW-DF2": 1.56, "RPBE": 1.64, "ωB97M-V on a cluster": 1.72}], "agreement": {"margin": 0.03, "all methods but CCSD(T) on a cluster and RPBE and ωB97M-V on a cluster": {"on_each_member's_sign": {"agree": 3, "disagree": 0}, "on_each_pair's_order": {"agree": 3, "disagree": 0}}, "all methods": {"on_each_member's_sign": {"agree": 3, "disagree": 0}, "on_each_pair's_order": {"agree": 3, "disagree": 0}}, "HSE06-D3(BJ) against r²SCAN+rVV10": {"on_each_member's_sign": {"agree": 3, "disagree": 0}, "on_each_pair's_order": {"agree": 3, "disagree": 0}, "mean_difference": 0.133, "mean_absolute_difference_as_percent_of_the_mean_size": 6.4, "mean_absolute_difference_in_changes_between_members_as_percent_of_their_mean_size": 17.1}, "rev-vdW-DF2 against r²SCAN+rVV10": {"on_each_member's_sign": {"agree": 3, "disagree": 0}, "on_each_pair's_order": {"agree": 3, "disagree": 0}, "mean_difference": -0.143, "mean_absolute_difference_as_percent_of_the_mean_size": 6.9, "mean_absolute_difference_in_changes_between_members_as_percent_of_their_mean_size": 21.4}, "CCSD(T) on a cluster against r²SCAN+rVV10": {"on_each_member's_sign": {"agree": 3, "disagree": 0}, "on_each_pair's_order": {"agree": 3, "disagree": 0}, "mean_difference": 0.373, "mean_absolute_difference_as_percent_of_the_mean_size": 17.9, "mean_absolute_difference_in_changes_between_members_as_percent_of_their_mean_size": 33.3}, "RPBE against r²SCAN+rVV10": {"on_each_member's_sign": {"agree": 3, "disagree": 0}, "on_each_pair's_order": {"agree": 3, "disagree": 0}, "mean_difference": 0.0833, "mean_absolute_difference_as_percent_of_the_mean_size": 4.0, "mean_absolute_difference_in_changes_between_members_as_percent_of_their_mean_size": 13.7}, "ωB97M-V on a cluster against r²SCAN+rVV10": {"on_each_member's_sign": {"agree": 3, "disagree": 0}, "on_each_pair's_order": {"agree": 3, "disagree": 0}, "mean_difference": 0.283, "mean_absolute_difference_as_percent_of_the_mean_size": 13.6, "mean_absolute_difference_in_changes_between_members_as_percent_of_their_mean_size": 42.7}}}, {"quantity": "the saddle's energy from the gas, in eV", "methods_and_checks": ["Plane-wave PAW DFT on slabs in VASP 6.6.1, with no zero-point terms. A learned potential proposed the structures, r²SCAN+rVV10 converged them, and any other method is a single point on those. Where 17 saddles from the same search were set against experiments, mostly for small molecules on silicon and metals, r²SCAN+rVV10's energy from the gas was off by 0.38 eV on average (70% of their mean size), and too low in 16. Against seven measured activation energies of eliminations from silanes, halodisilanes and germanes in the gas, r²SCAN+rVV10 with zero-point terms was off by 0.18 eV on average (8%), and missed our mark on the changes between like reactions (0.28 eV off, or about 100% of their mean size). On those molecules ωB97M-V (7%) and CCSD(T) (5%) met our marks. The highest step of one atom's removal didn't predict the measured activation energies of eight whole etches of Si and SiO₂, and missed our mark. Three of those, all by halogens or their atoms, had a stage for which no path to a stable product was found, and the other five were off by 0.8 eV on average (about 80%). These checks, and any counts of repeated searches, are from calculations in our DFT code, another code. The quickest 26 of 28 steps that were searched afresh in both codes had the same sort of outcome, though in one a search found only a part of the path. Their r²SCAN+rVV10 barriers and other energies differed by a mean 0.018 eV (under 2%), and by at most 0.05 eV but for two reaction energies (0.13 and 0.28 eV), whose searches probably found different products. The other 2 weren't compared. RPBE has no dispersion term, so can put a state that dispersion binds, as it does a large adsorbed molecule, far too high. The methods' agreement is therefore also counted without it. A value “on a cluster” is a hybrid's on the slab, corrected to the named method on a cluster that is cut from it, and so isn't independent of that hybrid's."], "members": [{"member": "Cl₂", "note": "Its own record lists a doubt.", "r²SCAN+rVV10": 2.47, "CCSD(T) on a cluster": 3.12, "HSE06-D3(BJ)": 2.74, "rev-vdW-DF2": 2.2, "RPBE": 2.81, "ωB97M-V on a cluster": 3.11}, {"member": "HCl", "r²SCAN+rVV10": 1.36, "CCSD(T) on a cluster": 1.64, "HSE06-D3(BJ)": 1.41, "rev-vdW-DF2": 1.31, "RPBE": 1.91, "ωB97M-V on a cluster": 1.5}, {"member": "HF", "r²SCAN+rVV10": 0.9, "CCSD(T) on a cluster": 1.26, "HSE06-D3(BJ)": 1.11, "rev-vdW-DF2": 0.92, "RPBE": 1.43, "ωB97M-V on a cluster": 1.11}], "agreement": {"margin": 0.03, "all methods but CCSD(T) on a cluster and RPBE and ωB97M-V on a cluster": {"on_each_member's_sign": {"agree": 3, "disagree": 0}, "on_each_pair's_order": {"agree": 3, "disagree": 0}}, "all methods": {"on_each_member's_sign": {"agree": 3, "disagree": 0}, "on_each_pair's_order": {"agree": 3, "disagree": 0}}, "HSE06-D3(BJ) against r²SCAN+rVV10": {"on_each_member's_sign": {"agree": 3, "disagree": 0}, "on_each_pair's_order": {"agree": 3, "disagree": 0}, "mean_difference": 0.177, "mean_absolute_difference_as_percent_of_the_mean_size": 11.2, "mean_absolute_difference_in_changes_between_members_as_percent_of_their_mean_size": 14.0}, "rev-vdW-DF2 against r²SCAN+rVV10": {"on_each_member's_sign": {"agree": 3, "disagree": 0}, "on_each_pair's_order": {"agree": 3, "disagree": 0}, "mean_difference": -0.1, "mean_absolute_difference_as_percent_of_the_mean_size": 7.2, "mean_absolute_difference_in_changes_between_members_as_percent_of_their_mean_size": 18.5}, "CCSD(T) on a cluster against r²SCAN+rVV10": {"on_each_member's_sign": {"agree": 3, "disagree": 0}, "on_each_pair's_order": {"agree": 3, "disagree": 0}, "mean_difference": 0.43, "mean_absolute_difference_as_percent_of_the_mean_size": 27.3, "mean_absolute_difference_in_changes_between_members_as_percent_of_their_mean_size": 23.6}, "RPBE against r²SCAN+rVV10": {"on_each_member's_sign": {"agree": 3, "disagree": 0}, "on_each_pair's_order": {"agree": 3, "disagree": 0}, "mean_difference": 0.473, "mean_absolute_difference_as_percent_of_the_mean_size": 30.0, "mean_absolute_difference_in_changes_between_members_as_percent_of_their_mean_size": 13.4}, "ωB97M-V on a cluster against r²SCAN+rVV10": {"on_each_member's_sign": {"agree": 3, "disagree": 0}, "on_each_pair's_order": {"agree": 3, "disagree": 0}, "mean_difference": 0.33, "mean_absolute_difference_as_percent_of_the_mean_size": 20.9, "mean_absolute_difference_in_changes_between_members_as_percent_of_their_mean_size": 31.8}}}, {"quantity": "the adsorption energy, in eV", "methods_and_checks": ["Plane-wave PAW DFT on slabs in VASP 6.6.1, with no zero-point terms. A learned potential proposed the structures, r²SCAN+rVV10 converged them, and any other method is a single point on those. Where 17 saddles from the same search were set against experiments, mostly for small molecules on silicon and metals, r²SCAN+rVV10's energy from the gas was off by 0.38 eV on average (70% of their mean size), and too low in 16. Against seven measured activation energies of eliminations from silanes, halodisilanes and germanes in the gas, r²SCAN+rVV10 with zero-point terms was off by 0.18 eV on average (8%), and missed our mark on the changes between like reactions (0.28 eV off, or about 100% of their mean size). On those molecules ωB97M-V (7%) and CCSD(T) (5%) met our marks. The highest step of one atom's removal didn't predict the measured activation energies of eight whole etches of Si and SiO₂, and missed our mark. Three of those, all by halogens or their atoms, had a stage for which no path to a stable product was found, and the other five were off by 0.8 eV on average (about 80%). These checks, and any counts of repeated searches, are from calculations in our DFT code, another code. The quickest 26 of 28 steps that were searched afresh in both codes had the same sort of outcome, though in one a search found only a part of the path. Their r²SCAN+rVV10 barriers and other energies differed by a mean 0.018 eV (under 2%), and by at most 0.05 eV but for two reaction energies (0.13 and 0.28 eV), whose searches probably found different products. The other 2 weren't compared. RPBE has no dispersion term, so can put a state that dispersion binds, as it does a large adsorbed molecule, far too high. The methods' agreement is therefore also counted without it. A value “on a cluster” is a hybrid's on the slab, corrected to the named method on a cluster that is cut from it, and so isn't independent of that hybrid's."], "members": [{"member": "Cl₂", "note": "Its own record lists a doubt.", "r²SCAN+rVV10": -0.31, "CCSD(T) on a cluster": -0.28, "HSE06-D3(BJ)": -0.29, "rev-vdW-DF2": -0.28, "RPBE": 0.17, "ωB97M-V on a cluster": -0.28}, {"member": "HCl", "r²SCAN+rVV10": -0.5, "CCSD(T) on a cluster": -0.49, "HSE06-D3(BJ)": -0.5, "rev-vdW-DF2": -0.48, "RPBE": -0.14, "ωB97M-V on a cluster": -0.49}, {"member": "HF", "r²SCAN+rVV10": -0.7, "CCSD(T) on a cluster": -0.58, "HSE06-D3(BJ)": -0.59, "rev-vdW-DF2": -0.65, "RPBE": -0.21, "ωB97M-V on a cluster": -0.61}], "agreement": {"margin": 0.03, "all methods but CCSD(T) on a cluster and RPBE and ωB97M-V on a cluster": {"on_each_member's_sign": {"agree": 3, "disagree": 0}, "on_each_pair's_order": {"agree": 3, "disagree": 0}}, "all methods": {"on_each_member's_sign": {"agree": 2, "disagree": 1}, "on_each_pair's_order": {"agree": 3, "disagree": 0}}, "HSE06-D3(BJ) against r²SCAN+rVV10": {"on_each_member's_sign": {"agree": 3, "disagree": 0}, "on_each_pair's_order": {"agree": 3, "disagree": 0}, "mean_difference": 0.0433, "mean_absolute_difference_as_percent_of_the_mean_size": 8.6, "mean_absolute_difference_in_changes_between_members_as_percent_of_their_mean_size": 28.2}, "rev-vdW-DF2 against r²SCAN+rVV10": {"on_each_member's_sign": {"agree": 3, "disagree": 0}, "on_each_pair's_order": {"agree": 3, "disagree": 0}, "mean_difference": 0.0333, "mean_absolute_difference_as_percent_of_the_mean_size": 6.6, "mean_absolute_difference_in_changes_between_members_as_percent_of_their_mean_size": 7.7}, "CCSD(T) on a cluster against r²SCAN+rVV10": {"on_each_member's_sign": {"agree": 3, "disagree": 0}, "on_each_pair's_order": {"agree": 3, "disagree": 0}, "mean_difference": 0.0533, "mean_absolute_difference_as_percent_of_the_mean_size": 10.6, "mean_absolute_difference_in_changes_between_members_as_percent_of_their_mean_size": 28.2}, "RPBE against r²SCAN+rVV10": {"on_each_member's_sign": {"agree": 2, "disagree": 1}, "on_each_pair's_order": {"agree": 3, "disagree": 0}, "mean_difference": 0.443, "mean_absolute_difference_as_percent_of_the_mean_size": 88.1, "mean_absolute_difference_in_changes_between_members_as_percent_of_their_mean_size": 33.3}, "ωB97M-V on a cluster against r²SCAN+rVV10": {"on_each_member's_sign": {"agree": 3, "disagree": 0}, "on_each_pair's_order": {"agree": 3, "disagree": 0}, "mean_difference": 0.0433, "mean_absolute_difference_as_percent_of_the_mean_size": 8.6, "mean_absolute_difference_in_changes_between_members_as_percent_of_their_mean_size": 20.5}}}, {"quantity": "the reaction energy, in eV", "methods_and_checks": ["Plane-wave PAW DFT on slabs in VASP 6.6.1, with no zero-point terms. A learned potential proposed the structures, r²SCAN+rVV10 converged them, and any other method is a single point on those. Where 17 saddles from the same search were set against experiments, mostly for small molecules on silicon and metals, r²SCAN+rVV10's energy from the gas was off by 0.38 eV on average (70% of their mean size), and too low in 16. Against seven measured activation energies of eliminations from silanes, halodisilanes and germanes in the gas, r²SCAN+rVV10 with zero-point terms was off by 0.18 eV on average (8%), and missed our mark on the changes between like reactions (0.28 eV off, or about 100% of their mean size). On those molecules ωB97M-V (7%) and CCSD(T) (5%) met our marks. The highest step of one atom's removal didn't predict the measured activation energies of eight whole etches of Si and SiO₂, and missed our mark. Three of those, all by halogens or their atoms, had a stage for which no path to a stable product was found, and the other five were off by 0.8 eV on average (about 80%). These checks, and any counts of repeated searches, are from calculations in our DFT code, another code. The quickest 26 of 28 steps that were searched afresh in both codes had the same sort of outcome, though in one a search found only a part of the path. Their r²SCAN+rVV10 barriers and other energies differed by a mean 0.018 eV (under 2%), and by at most 0.05 eV but for two reaction energies (0.13 and 0.28 eV), whose searches probably found different products. The other 2 weren't compared. RPBE has no dispersion term, so can put a state that dispersion binds, as it does a large adsorbed molecule, far too high. The methods' agreement is therefore also counted without it. A value “on a cluster” is a hybrid's on the slab, corrected to the named method on a cluster that is cut from it, and so isn't independent of that hybrid's."], "members": [{"member": "Cl₂", "note": "Its own record lists a doubt.", "r²SCAN+rVV10": 1.46, "CCSD(T) on a cluster": 1.63, "HSE06-D3(BJ)": 1.56, "rev-vdW-DF2": 1.36, "RPBE": 0.83, "ωB97M-V on a cluster": 1.59}, {"member": "HCl", "r²SCAN+rVV10": 0.47, "CCSD(T) on a cluster": 0.64, "HSE06-D3(BJ)": 0.53, "rev-vdW-DF2": 0.4, "RPBE": -0.25, "ωB97M-V on a cluster": 0.59}, {"member": "HF", "r²SCAN+rVV10": -0.05, "CCSD(T) on a cluster": 0.11, "HSE06-D3(BJ)": 0.12, "rev-vdW-DF2": -0.04, "RPBE": -0.69, "ωB97M-V on a cluster": 0.08}], "agreement": {"margin": 0.03, "all methods but CCSD(T) on a cluster and RPBE and ωB97M-V on a cluster": {"on_each_member's_sign": {"agree": 2, "disagree": 1}, "on_each_pair's_order": {"agree": 3, "disagree": 0}}, "all methods": {"on_each_member's_sign": {"agree": 1, "disagree": 2}, "on_each_pair's_order": {"agree": 3, "disagree": 0}}, "HSE06-D3(BJ) against r²SCAN+rVV10": {"on_each_member's_sign": {"agree": 2, "disagree": 1}, "on_each_pair's_order": {"agree": 3, "disagree": 0}, "mean_difference": 0.11, "mean_absolute_difference_as_percent_of_the_mean_size": 16.7, "mean_absolute_difference_in_changes_between_members_as_percent_of_their_mean_size": 7.3}, "rev-vdW-DF2 against r²SCAN+rVV10": {"on_each_member's_sign": {"agree": 3, "disagree": 0}, "on_each_pair's_order": {"agree": 3, "disagree": 0}, "mean_difference": -0.0533, "mean_absolute_difference_as_percent_of_the_mean_size": 9.1, "mean_absolute_difference_in_changes_between_members_as_percent_of_their_mean_size": 7.3}, "CCSD(T) on a cluster against r²SCAN+rVV10": {"on_each_member's_sign": {"agree": 2, "disagree": 1}, "on_each_pair's_order": {"agree": 3, "disagree": 0}, "mean_difference": 0.167, "mean_absolute_difference_as_percent_of_the_mean_size": 25.3, "mean_absolute_difference_in_changes_between_members_as_percent_of_their_mean_size": 0.7}, "RPBE against r²SCAN+rVV10": {"on_each_member's_sign": {"agree": 2, "disagree": 1}, "on_each_pair's_order": {"agree": 3, "disagree": 0}, "mean_difference": -0.663, "mean_absolute_difference_as_percent_of_the_mean_size": 100.5, "mean_absolute_difference_in_changes_between_members_as_percent_of_their_mean_size": 6.0}, "ωB97M-V on a cluster against r²SCAN+rVV10": {"on_each_member's_sign": {"agree": 2, "disagree": 1}, "on_each_pair's_order": {"agree": 3, "disagree": 0}, "mean_difference": 0.127, "mean_absolute_difference_as_percent_of_the_mean_size": 19.2, "mean_absolute_difference_in_changes_between_members_as_percent_of_their_mean_size": 0.7}}}]}